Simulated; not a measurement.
{"formula": "K3Ba2UTe6", "space_group": "C2/m", "property": "electric field gradients and quadrupole couplings", "method": {"name": "r²SCAN+rVV10", "program": "dft", "known_error": "In our tests on 74 crystals, none a known magnet or with a U, 83 quadrupole couplings lay typically 10% from the measured ones, but small ones can be far off, and in four salts with nearly degenerate d orbitals Fe's Mössbauer splittings were mostly 1.6 to 3 times too large."}, "notes": ["The gradients are for atoms at rest. Vzz is the tensor's principal value of largest size. A coupling is the size of eQVzz/h, for the isotope's tabulated quadrupole moment Q (Stone, IAEA, INDC(NDS)-0833, 2021). A site's number counts its element's sites in the structure's order.", "Spin–orbit coupling is left out, which can move the gradients at and beside U and Te. In our tests it moved some heavy elements' by next to nothing, and Bi's in Bi₂Se₃ by over half.", "The gradients are those of the magnetic state, whose order, uneven filling of the orbitals or slight distortion can give a site a gradient or an asymmetry that the structure's symmetry forbids. Where it makes a site's atoms differ, the largest is given. An NQR line leaves out the hyperfine field of that order, which would split it.", "The remaining notes are on the crystal's structure and ground state.", "A partly filled 5f shell has several states in r²SCAN, and a calculation can end in one that is up to 0.1 eV per atom above the lowest, with another gap and another ranking of the magnetic orders.", "The ground state's moments on uranium are the spins alone, without the orbital moments that spin–orbit coupling brings. The real moments on uranium, and their order, may be quite different, or they may vanish.", "With moments on an open 5f shell, the gap in r²SCAN+rVV10 was typically one to two thirds of HSE06's in our tests, both without spin–orbit coupling, which may narrow them.", "r²SCAN+rVV10 can choose the wrong magnetic order, or give one to a crystal that really has none."], "structure": {"cell": {"a": 8.375, "b": 14.465, "c": 8.453, "beta": 109.53}, "sites": [["K", "2a", 0, 0, 0], ["K", "4g", 0, 0.3243, 0], ["Ba", "4h", 0, 0.1655, 0.5], ["U", "2d", 0, 0.5, 0.5], ["Te", "4i", 0.2837, 0, 0.7227], ["Te", "8j", 0.2216, 0.3521, 0.7221]], "relaxed_in": "r²SCAN+rVV10", "starting_structure": "a calculated one from the Alexandria database"}, "values": {"sites": {"K1": {"Vzz_1e21_V_per_m2": 1.84, "asymmetry": 0.67, "Vzz_axis": "towards a neighbouring Te", "isotope": "39K", "quadrupole_coupling_size_MHz": 2.69, "highest_NQR_line_MHz": 1.44}, "K2": {"Vzz_1e21_V_per_m2": -0.9, "asymmetry": 0.2, "Vzz_axis": "at 14° to its shortest bond (to Te)", "isotope": "39K", "quadrupole_coupling_size_MHz": 1.32, "highest_NQR_line_MHz": 0.663}, "Ba": {"Vzz_1e21_V_per_m2": 3.37, "asymmetry": 0.09, "isotope": "137Ba", "quadrupole_coupling_size_MHz": 19.2, "highest_NQR_line_MHz": 9.63}, "U": {"Vzz_1e21_V_per_m2": null}, "Te1": {"Vzz_1e21_V_per_m2": 7.8, "asymmetry": 0.28}, "Te2": {"Vzz_1e21_V_per_m2": 8.19, "asymmetry": 0.21}}}, "ground_state": {"method": "r²SCAN+rVV10", "program": "dft", "energy_above_hull_meV_per_atom": 13, "magnetic_order": "antiferromagnetic"}, "notes_on_the_results": {"notes": ["In 10²¹ V/m², Vzz comes out as −2.83 (asymmetry 0.41) at U. That isn't given as a value, since the f shell may be partly filled, and this calculation can't be relied on for which of its orbitals are filled."]}, "run_times": {"this_property": ["r²SCAN+rVV10 single point with electric field gradients (24 atoms, 48 k-points, spin-polarised): 2.7 min on 16 vCPUs (Intel Xeon)."]}}